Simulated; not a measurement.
{"formula": "Zr4AlSn", "space_group": "I422", "property": "electric field gradients and quadrupole couplings", "method": {"name": "r²SCAN", "program": "dft", "known_error": "In our tests on 74 crystals, 83 quadrupole couplings of various elements lay typically 10% from the measured ones, and within 25% four times in five, though small ones can be far off."}, "notes": ["The gradients are for atoms at rest. Vzz is the tensor's principal value of largest size. A coupling is the size of eQVzz/h, for the isotope's tabulated quadrupole moment Q (Stone, IAEA, INDC(NDS)-0833, 2021).", "Spin–orbit coupling is left out, which can move the gradients at and beside Sn. In our tests it moved some heavy elements' by next to nothing, and Bi's in Bi₂Se₃ by over half."], "caution": "Some of these results are doubtful; see the notes after them.", "structure": {"cell": {"a": 6.895, "c": 5.542}, "sites": [["Zr", "8j", 0.1506, 0.6506, 0.25], ["Al", "2a", 0, 0, 0], ["Sn", "2b", 0, 0, 0.5]], "relaxed_in": "r²SCAN", "starting_structure": "a guess, made by putting other elements into a structure that a learned potential had relaxed, and scaling its cell"}, "values": {"sites": {"Zr": {"Vzz_1e21_V_per_m2": 6.05, "asymmetry": 0.66, "isotope": "91Zr", "quadrupole_coupling_size_MHz": 25.8, "highest_NQR_line_MHz": 7.21}, "Al": {"Vzz_1e21_V_per_m2": 2.66, "asymmetry": 0.0, "Vzz_axis": "along c (towards a neighbouring Sn)", "isotope": "27Al", "quadrupole_coupling_size_MHz": 9.42, "highest_NQR_line_MHz": 2.83}, "Sn": {"Vzz_1e21_V_per_m2": 10.3, "asymmetry": 0.0}}}, "ground_state": {"method": "r²SCAN", "program": "dft", "energy_above_hull_meV_per_atom": 44, "magnetic_order": "none"}, "notes_on_the_results": {"notes": ["By Löwdin's projections, Al's p orbital along the axis of Vzz holds 0.68 electrons, and the two across it 0.97 each on average. These counts move charge from anions to cations, so they compare only between sites with like neighbours, and to about 0.03 electron. In our tests such counts followed large changes of a gradient, but not always those of about 10%.", "At Zr and Sn, a coarser mesh of k-points may change the gradient by up to a quarter, or by 0.04 × 10²¹ V/m² where it is small."]}, "run_times": {"this_property": ["r²SCAN single point with electric field gradients (6 atoms, 2,880 k-points): 10 s on 16 vCPUs (AMD EPYC).", "r²SCAN single point with electric field gradients (6 atoms, 1,536 k-points): 22 s on 4 vCPUs (AMD EPYC).", "r²SCAN single point (6 atoms, 9×9×9 k-mesh): 13 s on 4 vCPUs (AMD EPYC).", "Together these used 5.0 vCPU-minutes."]}}